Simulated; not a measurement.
{"formula": "YFeF6", "space_group": "C2/m", "property": "one free layer's structure and bands, and the energy to peel it off the crystal", "method": {"name": "r²SCAN+U+rVV10 (U = 2.5 eV on Fe), with HSE06 for the gap that is marked so", "program": "dft", "known_error": "Layers with moments or a Hubbard U are all but untested against measurement, and in our tests of r²SCAN+rVV10 on others its exfoliation energies lay within the wide scatter of measurements for three crystals and 35% under the one measurement for a fourth, the gaps of 11 monolayers were on average a fifth narrower than tunnelling spectra give on a substrate (which itself narrows them), and the ionisation energies of three dichalcogenides were within 0.15 eV of the usual values on a substrate, so that with the narrow gaps their affinities came out 0.4 to 0.6 eV too large, while wide-gap BN's ionisation energy was 1.5 eV too small. Those tests were all without HSE06."}, "notes": ["The gap is called direct or indirect in the zone of the layer's magnetic cell.", "Here k is in the reciprocal vectors of the layer's cell.", "The layer's gap and levels depend on the Hubbard U, and on the program: in our tests on three such layers, two programs' gaps differed by 0.03 to 0.5 eV.", "The layer's values leave out spin–orbit coupling.", "The free layer keeps the order of spins that it has within the crystal, and no other was tried.", "The shortest contact between the crystal's layers is F–F.", "The layer was relaxed with about 14 Å of vacuum between its images, keeping its symmetry, and wasn't tested for distortions or unstable vibrations. Its cell is converged to about 0.3% by its stress, with any steps made between relaxations in fixed cells.", "The space group and the ground state are the bulk crystal's, as are the sizes of the errors in the later notes, though their warnings about the method hold for the layer too.", "The remaining notes are on the crystal's structure and ground state.", "In our tests on five chlorides and bromides, the gap in r²SCAN with a U was up to 1.5 eV too narrow. We have tested no fluoride, whose gap may be several eV too narrow.", "r²SCAN+U+rVV10 can choose the wrong magnetic order, or give one to a crystal that really has none."], "caution": "Some of these results are doubtful; see the notes after them.", "values": {"exfoliation_energy_meV_per_Å2": 23.6, "exfoliation_energy_meV_per_atom": 78, "layer_band_gap_eV": 3.98, "layer_gap_is_direct": null, "layer_least_direct_gap_eV": 3.98, "layer_least_direct_gap_at": "k = (0.5, 0)", "layer_band_gap_hse06_eV": 5.34, "layer_ionisation_energy_eV": 9.38, "layer_electron_affinity_eV": 5.4, "layer_magnetic_order": "antiferromagnetic", "layer_thickness_between_outermost_nuclei_Å": 2.55, "layer_strain_when_freed_percent": {"least": -2.2, "greatest": 2.8}, "layer_spacing_in_the_crystal_Å": 3.93, "shortest_contact_between_layers_Å": 2.69}, "structure": {"free_layer": {"layer_group_in_its_standard_setting": "cmmm", "cell": {"a": 5.235, "b": 10.469, "gamma": 103.0}, "columns": ["element", "x", "y", "height_Å", "moment_within_its_sphere_μB"], "atoms": [["Y", 0.0, 0.0, 0.0, 0.0], ["Y", 0.0, 0.5, 0.0, 0.0], ["Fe", 0.5, 0.25, 0.0, -4.1], ["Fe", 0.5, 0.75, 0.0, 4.1], ["F", 0.2745, 0.137, -1.275, -0.09], ["F", 0.2745, 0.637, -1.275, 0.09], ["F", 0.7255, 0.363, -1.275, -0.09], ["F", 0.7255, 0.863, -1.275, 0.09], ["F", 0.2636, 0.3681, 0.0, -0.08], ["F", 0.2636, 0.8681, 0.0, 0.08], ["F", 0.7364, 0.1319, 0.0, -0.08], ["F", 0.7364, 0.6319, 0.0, 0.08], ["F", 0.2745, 0.137, 1.275, -0.09], ["F", 0.2745, 0.637, 1.275, 0.09], ["F", 0.7255, 0.363, 1.275, -0.09], ["F", 0.7255, 0.863, 1.275, 0.09]], "relaxed_in": "r²SCAN+U+rVV10 (U = 2.5 eV on Fe)"}, "bulk_crystal": {"cell": {"a": 5.307, "b": 7.851, "c": 5.104, "beta": 101.34}, "sites": [["Y", "2a", 0, 0, 0], ["Fe", "2d", 0, 0.5, 0.5], ["F", "4i", 0.2269, 0, 0.6941], ["F", "8j", 0.195, 0.3395, 0.7552]], "relaxed_in": "r²SCAN+U+rVV10 (U = 2.5 eV on Fe)", "starting_structure": "a calculated one from the Alexandria database"}}, "ground_state": {"method": "r²SCAN+U+rVV10", "program": "dft", "energy_above_hull_meV_per_atom": 133, "magnetic_order": "antiferromagnetic"}, "notes_on_the_results": {"notes": ["The layer's gap comes out indirect, with its valence top at Γ and its conduction bottom at k = (0.5, 0), but by under 0.1 eV, too little for the method to settle.", "In HSE06, by the DFT code, at the same positions and without spin–orbit coupling, the layer's gap is 5.34 eV. The crystal's gap in HSE06 is 5.27 eV.", "The cell given is the layer's magnetic one, with 2 times the area of its chemical cell.", "The remaining notes are on the crystal's structure and ground state.", "Another structure of this formula, one from Alexandria in space group Fm-3m, lies 39 meV per atom below the crystal."]}, "run_times": {"this_property": ["r²SCAN+U+rVV10 single point, 9 runs (16 atoms, spin-polarised): from 10 s to 28 s (both of those: 105 k-points) on 16 vCPUs, summing to 2.8 min.", "r²SCAN+U+rVV10 relaxation in a fixed cell, 6 runs (16 atoms, 15 k-points, spin-polarised, cell with vacuum): from 21 s (3 steps) to 73 s (6 steps) on 16 vCPUs (Intel Xeon), summing to 3.7 min.", "r²SCAN+U+rVV10 single point with band energies, 2 runs (16 atoms, 15 k-points, spin-polarised, cell with vacuum): 22 s (bands at 10 k-points) and 39 s (bands at 29 k-points) on 16 vCPUs (Intel Xeon).", "HSE06 single point with band energies (16 atoms, 8 k-points, bands at 1 k-point, spin-polarised, cell with vacuum): 36 s on 32 vCPUs (Intel Xeon).", "HSE06 single point with band energies (16 atoms, 30 k-points, bands at 5 k-points, spin-polarised): 51 s on 16 vCPUs (Intel Xeon).", "Together these used 2.5 vCPU-hours."]}}